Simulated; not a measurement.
{"material": "amorphous Si₃N₄", "defect": "Cr in place of Si", "method": "These results are calculated by density functional theory, in the hybrid HSE06 unless a key names another functional. The film is modelled by 6 periodic cells, with no surface, which were chosen from 32 for a low energy, a wide gap and few dangling bonds. First learned NEP potentials quenched them from the melt at about 20 K/ps and a chosen density, with springs against gas molecules, and the learned PET-MAD-S 1.6 annealed those. r²SCAN then aged each by keeping whichever of over 100 local disturbances lowered it, and r²SCAN+rVV10 relaxed it to zero stress. Plain r²SCAN then relaxed its atoms once more. Each site is a random Si atom of a cell. The film only relaxes about the defect, and isn't melted or annealed with it, so an impurity that was there during growth may be bonded otherwise. Our plane-wave PAW DFT code relaxed each charge at fixed volume and spin, first in r²SCAN (500 eV) from distorted starts and from the neighbouring charges' structures, and then in HSE06 (450 eV) from the best of those, at Γ. Spin–orbit coupling and zero-point motion are left out. Charged cells have Kumagai and Oba's correction, and vertical levels that of Gake et al., both in our own code, with the film's dielectric constants from perturbation theory in r²SCAN, at Γ in one to three of its cells.", "known_error": "In our tests, mostly on vacancies, H and main-group guests in oxides and nitrides, a site's thermodynamic level in HSE06 moved by 0.05 eV in VASP at the same structures (root mean square), by 0.2 in a cell four times as large, and by 0.2 with 60% more starts, which moved a mean of six sites by 0.1. Most hardly moved, and a few by 1 eV or more. Those starts moved HSE06's vertical levels by 0.4 eV, and formation energies in both HSE06 and r²SCAN by 0.2, apart from two sites in Si₃N₄. Where we compared them, HSE06's gaps of such cells lay from about 1.5 eV under measured ones (SiO₂ and AlN) to about 1 over (Nb₂O₅), so whether a level near an edge is in a real film's gap isn't settled.", "check_against_measurements": "We found no measured level of an identified defect in an amorphous nitride. In HSE06, eleven vertical levels in amorphous oxides were 0.9 eV from measured absorption, photoemission and detrapping energies (root mean square), which misses our bar of 0.6, though an absorption also has the attraction that these leave out. The error in a change was 1.2 eV, against 2.1 for predicting none. HSE06's thermodynamic levels in two silicate glasses failed against redox potentials in melts: under 80% of pairs were in order, and changes were worse than predicting none. A melt compensates each charge and these cells don't, and the errors follow the defect's charge, by about 1 eV for each unit.", "definitions": "A level is the Fermi level at which two relaxed charges are equal in energy, whatever barrier lies between them. A vertical level keeps the atoms of its first charge, and has no attraction between electron and hole. Each method's edges are its own highest filled and lowest empty levels of the same cell with nothing added. They can be tail states, and they and the film's own traps can lie on the miscoordinated atoms that a fast quench leaves. U is the level at which a charge gains an electron less that at which it loses one. It is given only at sites where every carrier is on or beside the defect, and the spin on the Cr changes in both steps with no bond between anions made or broken, so its mean needn't be the difference of the mean levels. A carrier counts as spread if under about half of it lies in a sphere of 15 atoms' volume. So small a cell can't hold a shallow, hydrogen-like state. A state with no unpaired electron is spin-restricted. Each method has its own state of each charge, which is the lowest that it found, except that one with a spread carrier has to be 0.7 eV lower to count, and one with a carrier trapped elsewhere 0.5 eV. Charges that weren't tried can be lower, as the film itself can trap further carriers. A bond is any contact within 0.45 Å of the covalent radii's sum that no third atom bridges at over 80°. Formation energies have the Fermi level at the method's own valence edge, and exchange atoms with bcc Cr and Si. They leave out what the glass itself gained, where undoing the defect shows a gain. If the Cr held all the change, its formal valence would be the charge plus 4. An atom's spin or share is that in its Voronoi cell.", "charges_tried": ["+2", "+1", "0", "−1", "−2"], "site": "1 of 6", "place_angstrom": [6.26, 8.34, 7.6], "bonds_of_the_Si_that_was_there_in_r2scan": "N at 1.65, N at 1.74, N at 1.75, N at 1.77 Å", "the_host_cells_atoms_by_number_of_bonds_in_r2scan": {"N": {"2": 2, "3": 59, "4": 3}, "Si": {"4": 47, "5": 1}}, "structure_before_relaxing_made_from_the_r2scan_host": {"lattice_angstrom": [[10.575, -0.064, 0.261], [-0.064, 10.598, 0.263], [0.263, 0.264, 11.013]], "positions_angstrom": {"N1": [5.86, 10.84, 11.1], "N2": [1.04, 10.21, 10.11], "N3": [1.37, 6.85, 0.72], "N4": [6.43, 2.37, 1.78], "N5": [6.8, 9.66, 8.43], "N6": [8.39, 6.2, 10.45], "N7": [9.11, 1.7, 3.11], "N8": [3.41, 5.21, 10.64], "N9": [2.42, 2.71, 6.55], "N10": [6.67, 8.37, 11.04], "N11": [2.14, 8.82, 8.37], "N12": [4.31, 4.57, 7.54], "N13": [10.57, 7.93, 3.21], "N14": [2.46, 6.14, 8.75], "N15": [5.8, 4.85, 0.33], "N16": [7.61, 4.13, 3.67], "N17": [10.26, 10.36, 1.89], "N18": [6.0, 1.8, 7.98], "N19": [4.03, 0.7, 6.29], "N20": [7.78, 2.88, 6.27], "N21": [1.61, 2.52, 3.01], "N22": [7.38, 2.46, 10.07], "N23": [0.66, 5.0, 5.82], "N24": [8.38, 9.47, 3.97], "N25": [6.26, 0.21, 5.34], "N26": [8.85, 6.24, 7.53], "N27": [10.48, 2.3, 5.57], "N28": [8.78, 1.52, 8.12], "N29": [8.35, 6.68, 4.36], "N30": [3.2, 0.76, 8.81], "N31": [2.04, 1.33, 0.42], "N32": [7.31, 10.53, 1.84], "N33": [10.16, 8.44, 5.83], "N34": [1.06, 0.19, 6.83], "N35": [1.49, 5.61, 3.24], "N36": [4.04, 6.52, 1.69], "N37": [0.43, 5.0, 10.42], "N38": [5.37, 7.15, 4.33], "N39": [10.44, 2.09, 10.45], "N40": [3.53, 3.65, 1.97], "N41": [6.86, 6.54, 2.11], "N42": [10.54, 3.8, 8.13], "N43": [7.3, 8.27, 6.18], "N44": [0.49, 6.99, 7.58], "N45": [6.46, 5.39, 5.93], "N46": [9.54, 5.72, 2.01], "N47": [3.12, 4.54, 4.73], "N48": [3.68, 8.89, 10.78], "N49": [2.29, 3.32, 9.22], "N50": [8.63, 10.54, 10.34], "N51": [7.07, 4.43, 8.45], "N52": [9.64, 9.11, 8.41], "N53": [4.94, 8.86, 2.1], "N54": [4.69, 2.59, 10.42], "N55": [8.99, 0.14, 5.95], "N56": [4.15, 0.78, 2.23], "N57": [5.3, 2.98, 5.49], "N58": [2.66, 7.0, 5.89], "N59": [3.76, 9.32, 4.57], "N60": [6.28, 6.78, 8.38], "N61": [2.3, 9.06, 2.24], "N62": [4.75, 8.52, 6.75], "N63": [8.3, 3.71, 0.99], "N64": [0.56, 10.64, 4.13], "Si65": [5.8, 1.62, 9.67], "Si66": [0.72, 9.53, 2.73], "Si67": [7.63, 9.87, 5.49], "Si68": [2.42, 4.09, 3.21], "Si69": [3.72, 9.75, 2.94], "Si70": [4.95, 8.96, 0.35], "Si71": [2.12, 7.3, 7.59], "Si72": [2.7, 9.78, 9.67], "Si73": [0.77, 0.85, 11.01], "Si74": [4.17, 4.9, 0.93], "Si75": [7.39, 2.81, 8.03], "Si76": [10.58, 10.13, 5.98], "Si77": [6.89, 6.89, 5.23], "Si78": [8.92, 1.62, 9.87], "Si79": [9.34, 8.07, 4.35], "Si80": [0.84, 3.38, 6.35], "Si81": [9.26, 5.02, 0.46], "Si82": [5.87, 5.29, 7.54], "Si83": [10.4, 5.42, 7.49], "Si84": [5.35, 7.23, 2.63], "Si85": [7.79, 5.95, 8.82], "Si86": [7.97, 2.89, 2.5], "Si87": [0.63, 3.56, 9.45], "Si88": [6.81, 3.87, 5.22], "Si89": [1.91, 5.74, 4.95], "Si90": [9.7, 7.76, 7.34], "Si91": [5.56, 1.5, 6.33], "Si92": [8.32, 10.19, 8.65], "Si93": [6.71, 3.36, 0.37], "Si94": [8.81, 0.06, 2.5], "Si95": [3.34, 4.7, 8.97], "Si96": [7.46, 9.94, 11.36], "Si97": [8.1, 5.7, 3.0], "Si98": [3.16, 2.06, 9.98], "Si99": [0.45, 6.52, 2.19], "Si100": [6.74, 6.39, 0.4], "Si101": [1.89, 6.0, 10.43], "Si102": [9.05, 1.78, 6.37], "Si103": [2.88, 2.01, 1.82], "Si104": [3.81, 3.69, 6.05], "Si105": [0.2, 1.76, 3.68], "Si106": [4.66, 10.0, 5.84], "Si107": [2.61, 1.06, 7.12], "Si108": [0.65, 9.73, 8.48], "Si109": [2.79, 7.73, 1.17], "Si110": [4.08, 7.78, 5.33], "Si111": [5.81, 0.81, 1.54], "Cr112": [6.26, 8.34, 7.6]}}, "gap_in_hse06_ev": 4.44, "gap_in_r2scan_ev": 3.48, "levels": [{"charges": "+2/+1", "above_valence_edge_in_hse06_ev": -0.15, "below_conduction_edge_in_hse06_ev": 4.58, "above_valence_edge_in_r2scan_ev": -0.31, "notes_on_hse06": ["Here it lies below the valence edge, so charge +2 is at best metastable."]}, {"charges": "+1/0", "above_valence_edge_in_hse06_ev": 0.91, "below_conduction_edge_in_hse06_ev": 3.53, "above_valence_edge_in_r2scan_ev": 0.62}, {"charges": "0/−1", "above_valence_edge_in_hse06_ev": 2.62, "below_conduction_edge_in_hse06_ev": 1.82, "above_valence_edge_in_r2scan_ev": 2.28}, {"charges": "−1/−2", "above_valence_edge_in_hse06_ev": 3.24, "below_conduction_edge_in_hse06_ev": 1.2, "above_valence_edge_in_r2scan_ev": 2.17}], "vertical_levels": [{"from_charge": "+2", "to_charge": "+1", "above_valence_edge_in_hse06_ev": 0.6, "below_conduction_edge_in_hse06_ev": 3.83}, {"from_charge": "+1", "to_charge": "0", "above_valence_edge_in_hse06_ev": 1.72, "below_conduction_edge_in_hse06_ev": 2.71}, {"from_charge": "0", "to_charge": "+1", "above_valence_edge_in_hse06_ev": 0.11, "below_conduction_edge_in_hse06_ev": 4.33}, {"from_charge": "0", "to_charge": "−1", "above_valence_edge_in_hse06_ev": 3.56, "below_conduction_edge_in_hse06_ev": 0.87}, {"from_charge": "−1", "to_charge": "0", "above_valence_edge_in_hse06_ev": 1.66, "below_conduction_edge_in_hse06_ev": 2.77}, {"from_charge": "−1", "to_charge": "−2", "above_valence_edge_in_hse06_ev": 4.98, "below_conduction_edge_in_hse06_ev": -0.54, "notes_on_hse06": ["Here it lies within the conduction band."]}, {"from_charge": "−2", "to_charge": "−1", "above_valence_edge_in_hse06_ev": 1.67, "below_conduction_edge_in_hse06_ev": 2.77}], "u_by_charge_in_hse06_ev": {"+1": 1.06, "0": 1.71, "−1": 0.62}, "states_in_hse06": [{"charge": "+2", "unpaired_electrons": 0, "formation_energy_in_r2scan_ev": 2.29, "correction_included_in_hse06_ev": 0.97, "bonds_of_the_added_Cr": "N at 1.59, N at 1.74, N at 1.75, N at 1.76 Å", "other_minima": [{"uncorrected_energy_over_this_in_hse06_ev": -0.21, "unpaired_electrons": 2, "carriers": "some trapped elsewhere in the film"}], "unpaired_electrons_tried_in_either_method": [0, 2], "starts": {"HSE06": 2, "r²SCAN": 13}, "largest_force_ev_per_angstrom": 0.037, "relaxed_positions_of_atoms_that_moved_over_0.15_angstrom": {"N5": [6.88, 9.61, 8.23], "N50": [8.55, 10.56, 10.2], "N55": [8.91, 0.1, 6.15], "Si92": [8.49, 10.34, 8.44]}}, {"charge": "+1", "unpaired_electrons": 1, "carriers": "on or beside the defect", "lowest_of_the_charges_tried_at_fermi_levels": "below 0.91 eV", "formation_energy_in_r2scan_ev": 1.98, "correction_included_in_hse06_ev": 0.28, "bonds_of_the_added_Cr": "N at 1.61, N at 1.80, N at 1.82, N at 1.86 Å", "atoms_with_most_spin": [{"atom": "Cr112", "spin": 1.13}, {"atom": "N5", "spin": -0.2, "from_the_added_atom_angstrom": 1.6, "bonds": "Cr at 1.61, Si at 1.73 Å"}], "other_minima": [{"uncorrected_energy_over_this_in_hse06_ev": 0.56, "unpaired_electrons": 3, "carriers": "some trapped elsewhere in the film"}], "unpaired_electrons_tried_in_either_method": [1, 3], "starts": {"HSE06": 2, "r²SCAN": 10}, "largest_force_ev_per_angstrom": 0.03, "relaxed_positions_of_atoms_that_moved_over_0.15_angstrom": {"N5": [6.9, 9.69, 8.25], "N55": [8.92, 0.1, 6.14], "Si92": [8.49, 10.34, 8.45]}}, {"charge": "0", "unpaired_electrons": 2, "carriers": "on or beside the defect", "lowest_of_the_charges_tried_at_fermi_levels": "above 0.91 eV and below 2.62 eV", "formation_energy_in_r2scan_ev": 2.61, "bonds_of_the_added_Cr": "N at 1.70, N at 1.84, N at 1.87, N at 1.89 Å", "atoms_with_most_spin": [{"atom": "Cr112", "spin": 1.92}], "unpaired_electrons_tried_in_either_method": [0, 2], "starts": {"HSE06": 1, "r²SCAN": 12}, "largest_force_ev_per_angstrom": 0.039, "relaxed_positions_of_atoms_that_moved_over_0.15_angstrom": {"N60": [6.28, 6.67, 8.52]}}, {"charge": "−1", "unpaired_electrons": 3, "carriers": "on or beside the defect", "lowest_of_the_charges_tried_at_fermi_levels": "above 2.62 eV and below 3.24 eV", "formation_energy_in_r2scan_ev": 4.88, "correction_included_in_hse06_ev": 0.13, "bonds_of_the_added_Cr": "N at 1.78, N at 1.94, N at 1.95, N at 1.99 Å", "atoms_with_most_spin": [{"atom": "Cr112", "spin": 2.77}], "other_minima": [{"uncorrected_energy_over_this_in_hse06_ev": 0.58, "unpaired_electrons": 1, "carriers": "some trapped elsewhere in the film"}], "unpaired_electrons_tried_in_either_method": [1, 3], "starts": {"HSE06": 3, "r²SCAN": 20}, "largest_force_ev_per_angstrom": 0.008, "relaxed_positions_of_atoms_that_moved_over_0.15_angstrom": {"N5": [6.84, 9.94, 8.5], "N60": [6.22, 6.6, 8.57], "Cr112": [6.2, 8.41, 7.86]}}, {"charge": "−2", "unpaired_electrons": 4, "carriers": "on or beside the defect", "lowest_of_the_charges_tried_at_fermi_levels": "above 3.24 eV", "formation_energy_in_r2scan_ev": 7.05, "correction_included_in_hse06_ev": 0.54, "bonds_of_the_added_Cr": "N at 1.96, N at 1.99, N at 2.01 Å", "atoms_with_most_spin": [{"atom": "Cr112", "spin": 3.67}], "other_minima": [{"uncorrected_energy_over_this_in_hse06_ev": 0.33, "unpaired_electrons": 2}], "unpaired_electrons_tried_in_either_method": [0, 2, 4], "starts": {"HSE06": 2, "r²SCAN": 26}, "largest_force_ev_per_angstrom": 0.013, "relaxed_positions_of_atoms_that_moved_over_0.15_angstrom": {"N5": [6.65, 10.33, 8.87], "N14": [2.3, 6.08, 8.7], "N18": [5.93, 1.99, 7.85], "N43": [7.62, 8.3, 6.32], "N44": [0.36, 7.13, 7.52], "N50": [8.76, 10.58, 10.44], "N52": [9.51, 9.18, 8.37], "N54": [4.86, 2.4, 10.32], "N60": [6.22, 6.6, 8.63], "Si65": [5.95, 1.29, 9.46], "Si77": [6.94, 6.96, 5.4], "Si90": [9.42, 7.84, 7.22], "Si92": [8.3, 10.36, 8.74], "Si93": [6.62, 3.25, 0.3], "Cr112": [5.94, 8.53, 8.41]}}]}